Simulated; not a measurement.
{"material": "amorphous Be₀.₇B₀.₃O₀.₈₄N₀.₂₁ on GaN", "family": "amorphous insulators on GaN and silicon carbide", "design": {"channel": "GaN", "host": "Be", "guest": "B", "share": 0.3, "nitrogen": 0.2}, "what": "one periodic stack of amorphous Be₀.₇B₀.₃O₀.₈₄N₀.₂₁ and GaN(0001), with two interfaces", "formula": "Be54Ga120B23H18N137O72", "method": "Quenched from the melt with the learned potential PET-MAD, and partly relaxed in r²SCAN with the channel's inner planes held. The barriers use this stack's line-up, HSE06 edges for the channel, and dielectric-dependent PBE0 edges for the vibrating glass. The channel is two mirrored halves, whose backs are capped with hydrogen and face each other across a gap.", "check_against_measurements": {"summary": "Barriers for holes were compared with 18 photoemission values from three groups, mostly of simple oxides on GaN. A change of insulator within one group's values was 0.63 eV off, against 1.03 eV for predicting no change, but among the metal oxides alone it was hardly better than predicting no change. Barriers for electrons failed the same check (1.6 eV off, no better than no change), and oxynitrides, the interface's own dipole and the other properties are unchecked.", "properties": {"barrier for holes": {"bar": "missed, with an error in a change of 0.63 eV, where 0.5 was allowed and predicting no change gives 1.03", "least_change_taken_as_resolved": "0.65 eV"}}, "failed": {"barrier for electrons": "an error in a change of 1.63 eV, against a bar of 0.50 and 1.60 for predicting no change"}}, "known_limit": "Against 12 measured cases on GaN and SiC, ten of this method's conduction edges were within about 0.8 eV, as often high as low. MgO's was about 3 eV too low, and that of an oxide of Al and Ti 1.5 eV too high. So a change in the barrier for electrons between insulators was no better than predicting none.", "caveats": ["By our own rule, a cell is partly crystallised if its cations' strongest Bragg peak is over half a perfect crystal's. Glassy ones have 0.15 to 0.4 of it, and some lie between.", "The hybrid's gaps of these glasses can miss those of real films by about 2 eV either way. Silica's is 9.9 eV against a measured 8.9 (Afanas'ev and Stesmans, 2000), and MgO's barriers on GaN are 2.3 eV for holes and 0.1 for electrons, against a measured 1.2 and 2.8 (Supardan and colleagues, 2019)."], "quench_ps": 14.7, "partly_crystallised": false, "strongest_bragg_peak_of_the_cations": 0.15, "barriers_ev": {"electrons": 3.811, "holes": 0.508}, "r2scan_gap_at_one_k_point_ev": 0.131, "largest_force_left_ev_angstrom": 0.104, "structure_from_learned_potential": {"lattice_angstrom": [[9.567, 5.524, 0.0], [-9.567, 5.524, 0.0], [0.0, 0.0, 45.492]], "sites_fractional": [["Ga", 0.0018, 0.4997, 0.6116], ["Ga", 0.1661, 0.8311, 0.6146], ["Ga", 0.0078, 0.9993, 0.6179], ["Ga", 0.1791, 0.3376, 0.6173], ["Ga", 0.3316, 0.6683, 0.6149], ["Ga", 0.3303, 0.1568, 0.6174], ["Ga", 0.504, 0.5123, 0.6161], ["Ga", 0.67, 0.832, 0.6172], ["Ga", 0.4932, 0.9958, 0.6148], ["Ga", 0.6644, 0.3347, 0.611], ["Ga", 0.8398, 0.6735, 0.6168], ["Ga", 0.8274, 0.1603, 0.6189], ["N", 0.1635, 0.663, 0.5998], ["N", 0.3318, 0.9976, 0.6002], ["N", 0.1699, 0.1684, 0.6029], ["N", 0.3359, 0.5043, 0.6014], ["N", 0.5039, 0.833, 0.6029], ["N", 0.4966, 0.3348, 0.605], ["N", 0.6719, 0.6683, 0.6016], ["N", 0.8371, 0.0016, 0.6042], ["N", 0.6655, 0.1674, 0.6026], ["N", 0.8342, 0.5002, 0.6033], ["N", 0.0023, 0.8343, 0.6007], ["N", 0.0006, 0.3298, 0.606], ["Ga", 0.1674, 0.6677, 0.5578], ["Ga", 0.3327, 0.9997, 0.5585], ["Ga", 0.1665, 0.1659, 0.56], ["Ga", 0.3334, 0.5005, 0.5591], ["Ga", 0.501, 0.8329, 0.5596], ["Ga", 0.4972, 0.3332, 0.5595], ["Ga", 0.6675, 0.6674, 0.5593], ["Ga", 0.8343, 0.9996, 0.5605], ["Ga", 0.6666, 0.1652, 0.559], ["Ga", 0.834, 0.502, 0.5585], ["Ga", 0.0005, 0.8341, 0.559], ["Ga", 0.0003, 0.3313, 0.56], ["N", 0.0, 0.5, 0.5456], ["N", 0.1667, 0.8333, 0.5456], ["N", 0.0, 0.0, 0.5456], ["N", 0.1667, 0.3333, 0.5456], ["N", 0.3333, 0.6667, 0.5456], ["N", 0.3333, 0.1667, 0.5456], ["N", 0.5, 0.5, 0.5456], ["N", 0.6667, 0.8333, 0.5456], ["N", 0.5, 0.0, 0.5456], ["N", 0.6667, 0.3333, 0.5456], ["N", 0.8333, 0.6667, 0.5456], ["N", 0.8333, 0.1667, 0.5456], ["Ga", 0.0, 0.5, 0.5026], ["Ga", 0.1667, 0.8333, 0.5026], ["Ga", 0.0, 0.0, 0.5026], ["Ga", 0.1667, 0.3333, 0.5026], ["Ga", 0.3333, 0.6667, 0.5026], ["Ga", 0.3333, 0.1667, 0.5026], ["Ga", 0.5, 0.5, 0.5026], ["Ga", 0.6667, 0.8333, 0.5026], ["Ga", 0.5, 0.0, 0.5026], ["Ga", 0.6667, 0.3333, 0.5026], ["Ga", 0.8333, 0.6667, 0.5026], ["Ga", 0.8333, 0.1667, 0.5026], ["N", 0.1667, 0.6667, 0.4885], ["N", 0.3333, 1.0, 0.4885], ["N", 0.1667, 0.1667, 0.4885], ["N", 0.3333, 0.5, 0.4885], ["N", 0.5, 0.8333, 0.4885], ["N", 0.5, 0.3333, 0.4885], ["N", 0.6667, 0.6667, 0.4885], ["N", 0.8333, 1.0, 0.4885], ["N", 0.6667, 0.1667, 0.4885], ["N", 0.8333, 0.5, 0.4885], ["N", 0.0, 0.8333, 0.4885], ["N", 1.0, 0.3333, 0.4885], ["Ga", 0.1667, 0.6667, 0.4455], ["Ga", 0.3333, 1.0, 0.4455], ["Ga", 0.1667, 0.1667, 0.4455], ["Ga", 0.3333, 0.5, 0.4455], ["Ga", 0.5, 0.8333, 0.4455], ["Ga", 0.5, 0.3333, 0.4455], ["Ga", 0.6667, 0.6667, 0.4455], ["Ga", 0.8333, 1.0, 0.4455], ["Ga", 0.6667, 0.1667, 0.4455], ["Ga", 0.8333, 0.5, 0.4455], ["Ga", 0.0, 0.8333, 0.4455], ["Ga", 1.0, 0.3333, 0.4455], ["N", 0.0, 0.5, 0.4314], ["N", 0.1667, 0.8333, 0.4314], ["N", 0.0, 0.0, 0.4314], ["N", 0.1667, 0.3333, 0.4314], ["N", 0.3333, 0.6667, 0.4314], ["N", 0.3333, 0.1667, 0.4314], ["N", 0.5, 0.5, 0.4314], ["N", 0.6667, 0.8333, 0.4314], ["N", 0.5, 0.0, 0.4314], ["N", 0.6667, 0.3333, 0.4314], ["N", 0.8333, 0.6667, 0.4314], ["N", 0.8333, 0.1667, 0.4314], ["Ga", 0.0, 0.5, 0.3884], ["Ga", 0.1667, 0.8333, 0.3884], ["Ga", 0.0, 0.0, 0.3884], ["Ga", 0.1667, 0.3333, 0.3884], ["Ga", 0.3333, 0.6667, 0.3884], ["Ga", 0.3333, 0.1667, 0.3884], ["Ga", 0.5, 0.5, 0.3884], ["Ga", 0.6667, 0.8333, 0.3884], ["Ga", 0.5, 0.0, 0.3884], ["Ga", 0.6667, 0.3333, 0.3884], ["Ga", 0.8333, 0.6667, 0.3884], ["Ga", 0.8333, 0.1667, 0.3884], ["N", 0.1667, 0.6667, 0.3743], ["N", 0.3333, 1.0, 0.3743], ["N", 0.1667, 0.1667, 0.3743], ["N", 0.3333, 0.5, 0.3743], ["N", 0.5, 0.8333, 0.3743], ["N", 0.5, 0.3333, 0.3743], ["N", 0.6667, 0.6667, 0.3743], ["N", 0.8333, 1.0, 0.3743], ["N", 0.6667, 0.1667, 0.3743], ["N", 0.8333, 0.5, 0.3743], ["N", 0.0, 0.8333, 0.3743], ["N", 1.0, 0.3333, 0.3743], ["H", 0.3333, 1.0, 0.3519], ["H", 0.1667, 0.1667, 0.3519], ["H", 0.3333, 0.5, 0.3519], ["H", 0.5, 0.8333, 0.3519], ["H", 0.6667, 0.6667, 0.3519], ["H", 0.6667, 0.1667, 0.3519], ["H", 0.8333, 0.5, 0.3519], ["H", 0.0, 0.8333, 0.3519], ["H", 1.0, 0.3333, 0.3519], ["Ga", 0.0022, 0.5021, 0.9989], ["Ga", 0.1638, 0.8378, 0.0014], ["Ga", 0.9997, 0.9958, 0.0034], ["Ga", 0.1614, 0.3268, 0.9971], ["Ga", 0.3389, 0.67, 0.0018], ["Ga", 0.3378, 0.1739, 0.9989], ["Ga", 0.5012, 0.504, 0.0009], ["Ga", 0.6755, 0.8333, 0.9991], ["Ga", 0.503, 0.0075, 0.0014], ["Ga", 0.6666, 0.3455, 0.999], ["Ga", 0.834, 0.6662, 0.9993], ["Ga", 0.8271, 0.1679, 0.0019], ["N", 0.1687, 0.669, 0.0139], ["N", 0.333, 0.0032, 0.0132], ["N", 0.1692, 0.1672, 0.0138], ["N", 0.328, 0.4968, 0.013], ["N", 0.5078, 0.8394, 0.0128], ["N", 0.5001, 0.3375, 0.0147], ["N", 0.669, 0.6663, 0.0152], ["N", 0.833, 0.0036, 0.0145], ["N", 0.665, 0.1764, 0.0149], ["N", 0.8379, 0.5012, 0.0137], ["N", 0.9978, 0.8295, 0.0161], ["N", 0.9991, 0.335, 0.0125], ["Ga", 0.1663, 0.6665, 0.0571], ["Ga", 0.3331, 0.0009, 0.057], ["Ga", 0.168, 0.1676, 0.0569], ["Ga", 0.3322, 0.4985, 0.0567], ["Ga", 0.5019, 0.8344, 0.0569], ["Ga", 0.5004, 0.3337, 0.0572], ["Ga", 0.6674, 0.6665, 0.0574], ["Ga", 0.8326, 1.0, 0.0575], ["Ga", 0.6666, 0.1689, 0.0575], ["Ga", 0.8339, 0.5001, 0.0568], ["Ga", 0.9992, 0.8319, 0.0581], ["Ga", 0.0007, 0.3342, 0.0565], ["N", 0.0, 0.5, 0.0712], ["N", 0.1667, 0.8333, 0.0712], ["N", 0.0, 0.0, 0.0712], ["N", 0.1667, 0.3333, 0.0712], ["N", 0.3333, 0.6667, 0.0712], ["N", 0.3333, 0.1667, 0.0712], ["N", 0.5, 0.5, 0.0712], ["N", 0.6667, 0.8333, 0.0712], ["N", 0.5, 0.0, 0.0712], ["N", 0.6667, 0.3333, 0.0712], ["N", 0.8333, 0.6667, 0.0712], ["N", 0.8333, 0.1667, 0.0712], ["Ga", 0.0, 0.5, 0.1142], ["Ga", 0.1667, 0.8333, 0.1142], ["Ga", 0.0, 0.0, 0.1142], ["Ga", 0.1667, 0.3333, 0.1142], ["Ga", 0.3333, 0.6667, 0.1142], ["Ga", 0.3333, 0.1667, 0.1142], ["Ga", 0.5, 0.5, 0.1142], ["Ga", 0.6667, 0.8333, 0.1142], ["Ga", 0.5, 0.0, 0.1142], ["Ga", 0.6667, 0.3333, 0.1142], ["Ga", 0.8333, 0.6667, 0.1142], ["Ga", 0.8333, 0.1667, 0.1142], ["N", 0.1667, 0.6667, 0.1283], ["N", 0.3333, 1.0, 0.1283], ["N", 0.1667, 0.1667, 0.1283], ["N", 0.3333, 0.5, 0.1283], ["N", 0.5, 0.8333, 0.1283], ["N", 0.5, 0.3333, 0.1283], ["N", 0.6667, 0.6667, 0.1283], ["N", 0.8333, 1.0, 0.1283], ["N", 0.6667, 0.1667, 0.1283], ["N", 0.8333, 0.5, 0.1283], ["N", 0.0, 0.8333, 0.1283], ["N", 1.0, 0.3333, 0.1283], ["Ga", 0.1667, 0.6667, 0.1713], ["Ga", 0.3333, 1.0, 0.1713], ["Ga", 0.1667, 0.1667, 0.1713], ["Ga", 0.3333, 0.5, 0.1713], ["Ga", 0.5, 0.8333, 0.1713], ["Ga", 0.5, 0.3333, 0.1713], ["Ga", 0.6667, 0.6667, 0.1713], ["Ga", 0.8333, 1.0, 0.1713], ["Ga", 0.6667, 0.1667, 0.1713], ["Ga", 0.8333, 0.5, 0.1713], ["Ga", 0.0, 0.8333, 0.1713], ["Ga", 1.0, 0.3333, 0.1713], ["N", 0.0, 0.5, 0.1853], ["N", 0.1667, 0.8333, 0.1853], ["N", 0.0, 0.0, 0.1853], ["N", 0.1667, 0.3333, 0.1853], ["N", 0.3333, 0.6667, 0.1853], ["N", 0.3333, 0.1667, 0.1853], ["N", 0.5, 0.5, 0.1853], ["N", 0.6667, 0.8333, 0.1853], ["N", 0.5, 0.0, 0.1853], ["N", 0.6667, 0.3333, 0.1853], ["N", 0.8333, 0.6667, 0.1853], ["N", 0.8333, 0.1667, 0.1853], ["Ga", 0.0, 0.5, 0.2284], ["Ga", 0.1667, 0.8333, 0.2284], ["Ga", 0.0, 0.0, 0.2284], ["Ga", 0.1667, 0.3333, 0.2284], ["Ga", 0.3333, 0.6667, 0.2284], ["Ga", 0.3333, 0.1667, 0.2284], ["Ga", 0.5, 0.5, 0.2284], ["Ga", 0.6667, 0.8333, 0.2284], ["Ga", 0.5, 0.0, 0.2284], ["Ga", 0.6667, 0.3333, 0.2284], ["Ga", 0.8333, 0.6667, 0.2284], ["Ga", 0.8333, 0.1667, 0.2284], ["N", 0.1667, 0.6667, 0.2424], ["N", 0.3333, 1.0, 0.2424], ["N", 0.1667, 0.1667, 0.2424], ["N", 0.3333, 0.5, 0.2424], ["N", 0.5, 0.8333, 0.2424], ["N", 0.5, 0.3333, 0.2424], ["N", 0.6667, 0.6667, 0.2424], ["N", 0.8333, 1.0, 0.2424], ["N", 0.6667, 0.1667, 0.2424], ["N", 0.8333, 0.5, 0.2424], ["N", 0.0, 0.8333, 0.2424], ["N", 1.0, 0.3333, 0.2424], ["H", 0.3333, 1.0, 0.2649], ["H", 0.1667, 0.1667, 0.2649], ["H", 0.3333, 0.5, 0.2649], ["H", 0.5, 0.8333, 0.2649], ["H", 0.6667, 0.6667, 0.2649], ["H", 0.6667, 0.1667, 0.2649], ["H", 0.8333, 0.5, 0.2649], ["H", 0.0, 0.8333, 0.2649], ["H", 1.0, 0.3333, 0.2649], ["O", 0.9348, 0.4481, 0.6739], ["B", 0.1741, 0.7293, 0.8257], ["Be", 0.6733, 0.8626, 0.7832], ["O", 0.9859, 0.506, 0.7893], ["N", 0.7329, 0.5264, 0.9116], ["Be", 0.2623, 0.2946, 0.8223], ["B", 0.0565, 0.4937, 0.6894], ["O", 0.4306, 0.3481, 0.6952], ["O", 0.1199, 0.8762, 0.8897], ["O", 0.7828, 0.8233, 0.7966], ["O", 0.3224, 0.6888, 0.9613], ["O", 0.6943, 0.091, 0.8509], ["O", 0.3121, 0.1071, 0.6568], ["B", 0.7571, 0.6024, 0.6768], ["Be", 0.6022, 0.9228, 0.859], ["Be", 0.5716, 0.6655, 0.9467], ["B", 0.0113, 0.2198, 0.8255], ["Be", 0.0716, 0.2764, 0.9218], ["Be", 0.8439, 0.1695, 0.9299], ["Be", 0.5742, 0.355, 0.6945], ["B", 0.3165, 0.0719, 0.7568], ["N", 0.8374, 0.1689, 0.7097], ["O", 0.5061, 0.5547, 0.6561], ["Be", 0.9963, 0.0599, 0.6853], ["O", 0.4494, 0.6504, 0.7316], ["N", 0.8489, 0.6635, 0.9572], ["B", 0.3389, 0.6686, 0.7399], ["Be", 0.9247, 0.5966, 0.8022], ["O", 0.0092, 0.5998, 0.8996], ["Be", 0.9728, 0.8647, 0.8843], ["N", 0.2285, 0.7582, 0.8549], ["O", 0.0193, 0.3423, 0.8168], ["O", 0.6617, 0.4029, 0.9588], ["O", 0.3841, 0.0334, 0.913], ["B", 0.9276, 0.0008, 0.9044], ["Be", 0.5105, 0.0227, 0.9015], ["Be", 0.7838, 0.3968, 0.6835], ["O", 0.5706, 0.0243, 0.7063], ["O", 0.375, 0.559, 0.8739], ["N", 0.2122, 0.3318, 0.8984], ["N", 0.8555, 0.7072, 0.7468], ["Be", 0.4043, 0.7553, 0.8035], ["O", 0.775, 0.1546, 0.962], ["Be", 0.7009, 0.3888, 0.801], ["O", 0.6553, 0.9903, 0.7966], ["B", 0.519, 0.6552, 0.7573], ["Be", 0.8706, 0.808, 0.7158], ["B", 0.6517, 0.1159, 0.9463], ["O", 0.8778, 0.7651, 0.8581], ["N", 0.7061, 0.651, 0.7013], ["N", 0.0238, 0.9719, 0.6589], ["O", 0.9014, 0.0926, 0.8176], ["Be", 0.5148, 0.7008, 0.8877], ["Be", 0.0004, 0.6834, 0.9505], ["O", 0.8742, 0.8614, 0.9125], ["B", 0.5601, 0.1671, 0.766], ["Be", 0.1337, 0.1671, 0.8717], ["Be", 0.756, 0.6754, 0.7812], ["O", 0.3366, 0.1134, 0.8223], ["B", 0.3254, 0.2921, 0.8974], ["N", 0.9436, 0.1101, 0.9221], ["O", 0.4989, 0.5123, 0.9603], ["O", 0.2313, 0.2374, 0.7904], ["O", 0.3823, 0.2046, 0.9587], ["Be", 0.2994, 0.2639, 0.7151], ["O", 0.0038, 0.7938, 0.7063], ["Be", 0.7246, 0.723, 0.8652], ["O", 0.6086, 0.5587, 0.8715], ["O", 0.0461, 0.9547, 0.8173], ["Be", 0.7473, 0.071, 0.8218], ["O", 0.2692, 0.3647, 0.7444], ["B", 0.2021, 0.7071, 0.6655], ["O", 0.1116, 0.268, 0.9586], ["B", 0.3759, 0.8217, 0.8567], ["O", 0.0377, 0.5538, 0.956], ["Be", 0.1942, 0.0385, 0.8034], ["Be", 0.1867, 0.6898, 0.9599], ["O", 0.1562, 0.1755, 0.6967], ["O", 0.3171, 0.1924, 0.7451], ["O", 0.3986, 0.3664, 0.8387], ["O", 0.087, 0.7096, 0.7454], ["Be", 0.612, 0.682, 0.6751], ["B", 0.9843, 0.7301, 0.7345], ["O", 0.8717, 0.942, 0.7035], ["N", 0.6719, 0.1297, 0.9155], ["Be", 0.6978, 0.0519, 0.7665], ["O", 0.9458, 0.3344, 0.9169], ["Be", 0.4829, 0.3675, 0.9455], ["Be", 0.9878, 0.8151, 0.8337], ["O", 0.4391, 0.068, 0.7503], ["O", 0.2403, 0.7154, 0.8008], ["O", 0.5236, 0.0629, 0.9608], ["B", 0.933, 0.3889, 0.8071], ["O", 0.2421, 0.3581, 0.6561], ["O", 0.68, 0.1749, 0.7548], ["Be", 0.5871, 0.0371, 0.6738], ["O", 0.293, 0.9306, 0.7036], ["Be", 0.4264, 0.9534, 0.7215], ["Be", 0.8459, 0.5084, 0.8915], ["B", 0.7481, 0.5295, 0.9431], ["Be", 0.0196, 0.1075, 0.9513], ["O", 0.7268, 0.949, 0.7503], ["O", 0.6948, 0.8252, 0.6577], ["N", 0.6191, 0.6137, 0.7575], ["O", 0.772, 0.5506, 0.7985], ["O", 0.4947, 0.6873, 0.9209], ["N", 0.8567, 0.7044, 0.6575], ["Be", 0.1804, 0.0883, 0.6707], ["O", 0.9705, 0.1788, 0.6658], ["Be", 0.7962, 0.2758, 0.8996], ["N", 0.2179, 0.5595, 0.7537], ["B", 0.1724, 0.417, 0.7517], ["B", 0.8499, 0.1629, 0.679], ["O", 0.3489, 0.7947, 0.7344], ["N", 0.5547, 0.2462, 0.7896], ["Be", 0.1193, 0.7391, 0.883], ["O", 0.7431, 0.1282, 0.6585], ["Be", 0.6874, 0.1703, 0.7191], ["O", 0.9941, 0.0252, 0.8777], ["B", 0.6004, 0.48, 0.8977], ["Be", 0.4565, 0.4899, 0.8591], ["Be", 0.8501, 0.8553, 0.666], ["O", 0.2153, 0.985, 0.7734], ["Be", 0.2569, 0.0188, 0.8946], ["Be", 0.21, 0.7801, 0.7205], ["O", 0.0398, 0.7141, 0.8212], ["O", 0.0931, 0.3988, 0.6994], ["B", 0.7127, 0.6389, 0.7343], ["N", 0.4669, 0.3786, 0.9086], ["O", 0.9831, 0.9662, 0.9638], ["Be", 0.7983, 0.008, 0.7221], ["O", 0.6934, 0.4589, 0.6697], ["O", 0.4621, 0.9849, 0.6542], ["Be", 0.416, 0.0997, 0.9432], ["Be", 0.0275, 0.8119, 0.6705], ["Be", 0.1318, 0.6193, 0.7723], ["Be", 0.0454, 0.5, 0.9192], ["O", 0.5486, 0.2354, 0.8432], ["Be", 0.7043, 0.2496, 0.8496], ["Be", 0.391, 0.4214, 0.6709], ["Be", 0.9086, 0.9519, 0.8101], ["O", 0.4667, 0.8938, 0.8803], ["O", 0.2813, 0.6586, 0.6534], ["O", 0.5025, 0.7261, 0.7819], ["Be", 0.3489, 0.6424, 0.9317], ["O", 0.0378, 0.3118, 0.7538], ["O", 0.7971, 0.3318, 0.8162], ["O", 0.4595, 0.8243, 0.8339], ["O", 0.6419, 0.8041, 0.8682], ["B", 0.2662, 0.4779, 0.8937], ["B", 0.479, 0.1907, 0.8163], ["Be", 0.9793, 0.2878, 0.7238], ["O", 0.1438, 0.6384, 0.6932], ["Be", 0.3161, 0.9632, 0.6695], ["Be", 0.3924, 0.2216, 0.853], ["O", 0.1498, 0.8067, 0.9604], ["O", 0.6705, 0.2961, 0.7047], ["O", 0.6969, 0.7985, 0.9602], ["O", 0.7887, 0.3623, 0.8749], ["B", 0.2707, 0.2667, 0.7628], ["N", 0.2797, 0.1647, 0.8804], ["Be", 0.1227, 0.2931, 0.6793], ["N", 0.1655, 0.8072, 0.6553], ["O", 0.1249, 0.2333, 0.8402], ["O", 0.2181, 0.5503, 0.9116], ["Be", 0.851, 0.8254, 0.9475]]}, "structure_after_r2scan": {"lattice_angstrom": [[9.567, 5.524, 0.0], [-9.567, 5.524, 0.0], [0.0, 0.0, 45.492]], "sites_fractional": [["Ga", 0.9999, 0.4988, 0.6128], ["Ga", 0.1638, 0.8296, 0.6154], ["Ga", 0.0048, 0.9975, 0.6187], ["Ga", 0.1762, 0.3361, 0.6176], ["Ga", 0.329, 0.6669, 0.6158], ["Ga", 0.3278, 0.1554, 0.6179], ["Ga", 0.5019, 0.5116, 0.6166], ["Ga", 0.6669, 0.8308, 0.618], ["Ga", 0.491, 0.9952, 0.6156], ["Ga", 0.6635, 0.335, 0.6125], ["Ga", 0.8377, 0.6728, 0.6176], ["Ga", 0.8256, 0.1589, 0.6198], ["N", 0.1618, 0.6621, 0.6001], ["N", 0.3297, 0.9966, 0.6004], ["N", 0.1676, 0.1669, 0.6031], ["N", 0.3337, 0.5035, 0.6016], ["N", 0.5011, 0.832, 0.6031], ["N", 0.4949, 0.3341, 0.6052], ["N", 0.6696, 0.6677, 0.6019], ["N", 0.8343, 0.0002, 0.6044], ["N", 0.6639, 0.1671, 0.6031], ["N", 0.8328, 0.5, 0.6033], ["N", 0.0005, 0.8333, 0.601], ["N", 0.9981, 0.3285, 0.6059], ["Ga", 0.167, 0.6675, 0.5583], ["Ga", 0.3325, 0.9996, 0.5589], ["Ga", 0.1662, 0.1657, 0.5603], ["Ga", 0.3332, 0.5006, 0.5594], ["Ga", 0.5007, 0.8328, 0.56], ["Ga", 0.4972, 0.3331, 0.56], ["Ga", 0.6674, 0.6674, 0.5597], ["Ga", 0.8339, 0.9995, 0.5609], ["Ga", 0.6664, 0.1655, 0.5596], ["Ga", 0.8338, 0.5019, 0.559], ["Ga", 0.0003, 0.834, 0.5594], ["Ga", 1.0, 0.3313, 0.5604], ["N", 0.0, 0.5, 0.5456], ["N", 0.1667, 0.8333, 0.5456], ["N", 0.0, 0.0, 0.5456], ["N", 0.1667, 0.3333, 0.5456], ["N", 0.3333, 0.6667, 0.5456], ["N", 0.3333, 0.1667, 0.5456], ["N", 0.5, 0.5, 0.5456], ["N", 0.6667, 0.8333, 0.5456], ["N", 0.5, 0.0, 0.5456], ["N", 0.6667, 0.3333, 0.5456], ["N", 0.8333, 0.6667, 0.5456], ["N", 0.8333, 0.1667, 0.5456], ["Ga", 0.0, 0.5, 0.5026], ["Ga", 0.1667, 0.8333, 0.5026], ["Ga", 0.0, 0.0, 0.5026], ["Ga", 0.1667, 0.3333, 0.5026], ["Ga", 0.3333, 0.6667, 0.5026], ["Ga", 0.3333, 0.1667, 0.5026], ["Ga", 0.5, 0.5, 0.5026], ["Ga", 0.6667, 0.8333, 0.5026], ["Ga", 0.5, 0.0, 0.5026], ["Ga", 0.6667, 0.3333, 0.5026], ["Ga", 0.8333, 0.6667, 0.5026], ["Ga", 0.8333, 0.1667, 0.5026], ["N", 0.1667, 0.6667, 0.4885], ["N", 0.3333, 1.0, 0.4885], ["N", 0.1667, 0.1667, 0.4885], ["N", 0.3333, 0.5, 0.4885], ["N", 0.5, 0.8333, 0.4885], ["N", 0.5, 0.3333, 0.4885], ["N", 0.6667, 0.6667, 0.4885], ["N", 0.8333, 1.0, 0.4885], ["N", 0.6667, 0.1667, 0.4885], ["N", 0.8333, 0.5, 0.4885], ["N", 0.0, 0.8333, 0.4885], ["N", 1.0, 0.3333, 0.4885], ["Ga", 0.1667, 0.6667, 0.4455], ["Ga", 0.3333, 1.0, 0.4455], ["Ga", 0.1667, 0.1667, 0.4455], ["Ga", 0.3333, 0.5, 0.4455], ["Ga", 0.5, 0.8333, 0.4455], ["Ga", 0.5, 0.3333, 0.4455], ["Ga", 0.6667, 0.6667, 0.4455], ["Ga", 0.8333, 1.0, 0.4455], ["Ga", 0.6667, 0.1667, 0.4455], ["Ga", 0.8333, 0.5, 0.4455], ["Ga", 0.0, 0.8333, 0.4455], ["Ga", 1.0, 0.3333, 0.4455], ["N", 0.0, 0.5, 0.4314], ["N", 0.1667, 0.8333, 0.4314], ["N", 0.0, 0.0, 0.4314], ["N", 0.1667, 0.3333, 0.4314], ["N", 0.3333, 0.6667, 0.4314], ["N", 0.3333, 0.1667, 0.4314], ["N", 0.5, 0.5, 0.4314], ["N", 0.6667, 0.8333, 0.4314], ["N", 0.5, 0.0, 0.4314], ["N", 0.6667, 0.3333, 0.4314], ["N", 0.8333, 0.6667, 0.4314], ["N", 0.8333, 0.1667, 0.4314], ["Ga", 0.0, 0.5, 0.3884], ["Ga", 0.1667, 0.8333, 0.3884], ["Ga", 0.0, 0.0, 0.3884], ["Ga", 0.1667, 0.3333, 0.3884], ["Ga", 0.3333, 0.6667, 0.3884], ["Ga", 0.3333, 0.1667, 0.3884], ["Ga", 0.5, 0.5, 0.3884], ["Ga", 0.6667, 0.8333, 0.3884], ["Ga", 0.5, 0.0, 0.3884], ["Ga", 0.6667, 0.3333, 0.3884], ["Ga", 0.8333, 0.6667, 0.3884], ["Ga", 0.8333, 0.1667, 0.3884], ["N", 0.1667, 0.6667, 0.3743], ["N", 0.3333, 1.0, 0.3743], ["N", 0.1667, 0.1667, 0.3743], ["N", 0.3333, 0.5, 0.3743], ["N", 0.5, 0.8333, 0.3743], ["N", 0.5, 0.3333, 0.3743], ["N", 0.6667, 0.6667, 0.3743], ["N", 0.8333, 1.0, 0.3743], ["N", 0.6667, 0.1667, 0.3743], ["N", 0.8333, 0.5, 0.3743], ["N", 0.0, 0.8333, 0.3743], ["N", 1.0, 0.3333, 0.3743], ["H", 0.3333, 1.0, 0.3519], ["H", 0.1667, 0.1667, 0.3519], ["H", 0.3333, 0.5, 0.3519], ["H", 0.5, 0.8333, 0.3519], ["H", 0.6667, 0.6667, 0.3519], ["H", 0.6667, 0.1667, 0.3519], ["H", 0.8333, 0.5, 0.3519], ["H", 0.0, 0.8333, 0.3519], ["H", 1.0, 0.3333, 0.3519], ["Ga", 0.0026, 0.5001, 0.999], ["Ga", 0.1626, 0.835, 0.9998], ["Ga", 0.0009, 0.9954, 0.0031], ["Ga", 0.1613, 0.3252, 0.9973], ["Ga", 0.3397, 0.6694, 0.002], ["Ga", 0.3386, 0.1729, 0.9992], ["Ga", 0.5023, 0.503, 0.0009], ["Ga", 0.6771, 0.8319, 0.9991], ["Ga", 0.504, 0.0064, 0.0011], ["Ga", 0.6674, 0.3447, 0.9992], ["Ga", 0.837, 0.6647, 0.9987], ["Ga", 0.8285, 0.1671, 0.0017], ["N", 0.1694, 0.6685, 0.0141], ["N", 0.3328, 0.0006, 0.0128], ["N", 0.1701, 0.1661, 0.0141], ["N", 0.3287, 0.496, 0.0132], ["N", 0.5093, 0.839, 0.013], ["N", 0.5008, 0.3367, 0.0151], ["N", 0.6709, 0.665, 0.0152], ["N", 0.8342, 0.0028, 0.0146], ["N", 0.6659, 0.1755, 0.0149], ["N", 0.8389, 0.5, 0.014], ["N", 0.9992, 0.8288, 0.0158], ["N", 0.9996, 0.3334, 0.0131], ["Ga", 0.1662, 0.6668, 0.0568], ["Ga", 0.3326, 0.0002, 0.0565], ["Ga", 0.168, 0.1675, 0.0568], ["Ga", 0.3322, 0.4984, 0.0565], ["Ga", 0.5023, 0.8345, 0.0567], ["Ga", 0.5004, 0.3338, 0.0572], ["Ga", 0.6677, 0.6663, 0.0571], ["Ga", 0.8327, 0.9999, 0.0572], ["Ga", 0.6667, 0.1689, 0.0573], ["Ga", 0.8341, 0.5001, 0.0566], ["Ga", 0.9994, 0.8316, 0.0577], ["Ga", 0.0006, 0.3341, 0.0564], ["N", 0.0, 0.5, 0.0712], ["N", 0.1667, 0.8333, 0.0712], ["N", 0.0, 0.0, 0.0712], ["N", 0.1667, 0.3333, 0.0712], ["N", 0.3333, 0.6667, 0.0712], ["N", 0.3333, 0.1667, 0.0712], ["N", 0.5, 0.5, 0.0712], ["N", 0.6667, 0.8333, 0.0712], ["N", 0.5, 0.0, 0.0712], ["N", 0.6667, 0.3333, 0.0712], ["N", 0.8333, 0.6667, 0.0712], ["N", 0.8333, 0.1667, 0.0712], ["Ga", 0.0, 0.5, 0.1142], ["Ga", 0.1667, 0.8333, 0.1142], ["Ga", 0.0, 0.0, 0.1142], ["Ga", 0.1667, 0.3333, 0.1142], ["Ga", 0.3333, 0.6667, 0.1142], ["Ga", 0.3333, 0.1667, 0.1142], ["Ga", 0.5, 0.5, 0.1142], ["Ga", 0.6667, 0.8333, 0.1142], ["Ga", 0.5, 0.0, 0.1142], ["Ga", 0.6667, 0.3333, 0.1142], ["Ga", 0.8333, 0.6667, 0.1142], ["Ga", 0.8333, 0.1667, 0.1142], ["N", 0.1667, 0.6667, 0.1283], ["N", 0.3333, 1.0, 0.1283], ["N", 0.1667, 0.1667, 0.1283], ["N", 0.3333, 0.5, 0.1283], ["N", 0.5, 0.8333, 0.1283], ["N", 0.5, 0.3333, 0.1283], ["N", 0.6667, 0.6667, 0.1283], ["N", 0.8333, 1.0, 0.1283], ["N", 0.6667, 0.1667, 0.1283], ["N", 0.8333, 0.5, 0.1283], ["N", 0.0, 0.8333, 0.1283], ["N", 1.0, 0.3333, 0.1283], ["Ga", 0.1667, 0.6667, 0.1713], ["Ga", 0.3333, 1.0, 0.1713], ["Ga", 0.1667, 0.1667, 0.1713], ["Ga", 0.3333, 0.5, 0.1713], ["Ga", 0.5, 0.8333, 0.1713], ["Ga", 0.5, 0.3333, 0.1713], ["Ga", 0.6667, 0.6667, 0.1713], ["Ga", 0.8333, 1.0, 0.1713], ["Ga", 0.6667, 0.1667, 0.1713], ["Ga", 0.8333, 0.5, 0.1713], ["Ga", 0.0, 0.8333, 0.1713], ["Ga", 1.0, 0.3333, 0.1713], ["N", 0.0, 0.5, 0.1853], ["N", 0.1667, 0.8333, 0.1853], ["N", 0.0, 0.0, 0.1853], ["N", 0.1667, 0.3333, 0.1853], ["N", 0.3333, 0.6667, 0.1853], ["N", 0.3333, 0.1667, 0.1853], ["N", 0.5, 0.5, 0.1853], ["N", 0.6667, 0.8333, 0.1853], ["N", 0.5, 0.0, 0.1853], ["N", 0.6667, 0.3333, 0.1853], ["N", 0.8333, 0.6667, 0.1853], ["N", 0.8333, 0.1667, 0.1853], ["Ga", 0.0, 0.5, 0.2284], ["Ga", 0.1667, 0.8333, 0.2284], ["Ga", 0.0, 0.0, 0.2284], ["Ga", 0.1667, 0.3333, 0.2284], ["Ga", 0.3333, 0.6667, 0.2284], ["Ga", 0.3333, 0.1667, 0.2284], ["Ga", 0.5, 0.5, 0.2284], ["Ga", 0.6667, 0.8333, 0.2284], ["Ga", 0.5, 0.0, 0.2284], ["Ga", 0.6667, 0.3333, 0.2284], ["Ga", 0.8333, 0.6667, 0.2284], ["Ga", 0.8333, 0.1667, 0.2284], ["N", 0.1667, 0.6667, 0.2424], ["N", 0.3333, 1.0, 0.2424], ["N", 0.1667, 0.1667, 0.2424], ["N", 0.3333, 0.5, 0.2424], ["N", 0.5, 0.8333, 0.2424], ["N", 0.5, 0.3333, 0.2424], ["N", 0.6667, 0.6667, 0.2424], ["N", 0.8333, 1.0, 0.2424], ["N", 0.6667, 0.1667, 0.2424], ["N", 0.8333, 0.5, 0.2424], ["N", 0.0, 0.8333, 0.2424], ["N", 1.0, 0.3333, 0.2424], ["H", 0.3333, 1.0, 0.2649], ["H", 0.1667, 0.1667, 0.2649], ["H", 0.3333, 0.5, 0.2649], ["H", 0.5, 0.8333, 0.2649], ["H", 0.6667, 0.6667, 0.2649], ["H", 0.6667, 0.1667, 0.2649], ["H", 0.8333, 0.5, 0.2649], ["H", 0.0, 0.8333, 0.2649], ["H", 1.0, 0.3333, 0.2649], ["O", 0.9271, 0.4417, 0.6734], ["B", 0.1686, 0.7166, 0.8275], ["Be", 0.6722, 0.8565, 0.7841], ["O", 0.9826, 0.4963, 0.7892], ["N", 0.7297, 0.5217, 0.9126], ["Be", 0.2738, 0.3035, 0.8225], ["B", 0.0493, 0.4876, 0.6891], ["O", 0.4252, 0.3443, 0.6948], ["O", 0.1205, 0.8745, 0.8913], ["O", 0.7795, 0.8143, 0.7976], ["O", 0.3245, 0.6901, 0.9618], ["O", 0.6982, 0.0887, 0.8516], ["O", 0.3067, 0.1034, 0.657], ["B", 0.7495, 0.598, 0.677], ["Be", 0.6012, 0.9204, 0.8594], ["Be", 0.5727, 0.6628, 0.9466], ["B", 0.014, 0.2117, 0.8247], ["Be", 0.0729, 0.2738, 0.921], ["Be", 0.8449, 0.1652, 0.9294], ["Be", 0.568, 0.3504, 0.6944], ["B", 0.3146, 0.0782, 0.7575], ["N", 0.8316, 0.1625, 0.7101], ["O", 0.4992, 0.5533, 0.6564], ["Be", 0.9901, 0.0556, 0.6857], ["O", 0.4489, 0.6539, 0.7317], ["N", 0.8525, 0.6594, 0.957], ["B", 0.3364, 0.6688, 0.74], ["Be", 0.9196, 0.5846, 0.8024], ["O", 0.0074, 0.6092, 0.9065], ["Be", 0.9715, 0.8579, 0.885], ["N", 0.2241, 0.7496, 0.8566], ["O", 0.0165, 0.3329, 0.8173], ["O", 0.661, 0.4006, 0.9598], ["O", 0.3865, 0.0347, 0.9133], ["B", 0.9266, 0.9958, 0.9038], ["Be", 0.5112, 0.0221, 0.9015], ["Be", 0.7764, 0.39, 0.6836], ["O", 0.5641, 0.0199, 0.7067], ["O", 0.3768, 0.5623, 0.8746], ["N", 0.2183, 0.3399, 0.9007], ["N", 0.8472, 0.6982, 0.747], ["Be", 0.4011, 0.7499, 0.8042], ["O", 0.777, 0.1494, 0.9621], ["Be", 0.6975, 0.3806, 0.8017], ["O", 0.6572, 0.9858, 0.7976], ["B", 0.5145, 0.6524, 0.7576], ["Be", 0.8607, 0.7978, 0.7158], ["B", 0.6539, 0.1142, 0.9463], ["O", 0.8751, 0.7511, 0.8601], ["N", 0.6994, 0.6457, 0.7017], ["N", 0.019, 0.9689, 0.6594], ["O", 0.9032, 0.0832, 0.8179], ["Be", 0.5163, 0.7017, 0.888], ["Be", 0.0009, 0.6765, 0.9438], ["O", 0.8744, 0.8576, 0.9129], ["B", 0.5555, 0.1615, 0.7669], ["Be", 0.1286, 0.143, 0.868], ["Be", 0.7492, 0.6656, 0.7816], ["O", 0.3318, 0.1087, 0.8232], ["B", 0.3208, 0.2899, 0.8978], ["N", 0.9457, 0.1069, 0.9214], ["O", 0.4988, 0.5101, 0.9606], ["O", 0.264, 0.2881, 0.7897], ["O", 0.3825, 0.2031, 0.9593], ["Be", 0.2936, 0.2651, 0.7153], ["O", 0.9973, 0.7904, 0.7067], ["Be", 0.7233, 0.7185, 0.8664], ["O", 0.6074, 0.5575, 0.8729], ["O", 0.0427, 0.9384, 0.8192], ["Be", 0.7508, 0.0664, 0.8225], ["O", 0.2702, 0.3693, 0.7406], ["B", 0.1941, 0.7017, 0.6661], ["O", 0.1069, 0.2619, 0.9595], ["B", 0.3729, 0.8169, 0.8575], ["O", 0.0414, 0.5428, 0.9576], ["Be", 0.191, 0.0135, 0.806], ["Be", 0.1846, 0.6831, 0.9603], ["O", 0.1491, 0.1713, 0.6969], ["O", 0.3212, 0.2002, 0.7456], ["O", 0.4021, 0.3641, 0.8413], ["O", 0.0822, 0.7092, 0.7463], ["Be", 0.6045, 0.6797, 0.6759], ["B", 0.9777, 0.7255, 0.7349], ["O", 0.8646, 0.9346, 0.7033], ["N", 0.6742, 0.1291, 0.9157], ["Be", 0.6927, 0.0438, 0.7672], ["O", 0.9478, 0.3323, 0.9173], ["Be", 0.4803, 0.3643, 0.9455], ["Be", 0.9796, 0.7965, 0.835], ["O", 0.4331, 0.0658, 0.7512], ["O", 0.2356, 0.7054, 0.8023], ["O", 0.5256, 0.0621, 0.9609], ["B", 0.9311, 0.3806, 0.8075], ["O", 0.236, 0.3537, 0.6563], ["O", 0.6744, 0.1666, 0.7554], ["Be", 0.5812, 0.033, 0.6744], ["O", 0.287, 0.9294, 0.7042], ["Be", 0.4205, 0.9525, 0.7223], ["Be", 0.8444, 0.5086, 0.893], ["B", 0.7473, 0.5265, 0.9438], ["Be", 0.0188, 0.104, 0.9509], ["O", 0.7231, 0.9421, 0.7508], ["O", 0.6885, 0.8232, 0.6584], ["N", 0.6098, 0.6043, 0.7583], ["O", 0.7679, 0.5423, 0.799], ["O", 0.4966, 0.6888, 0.9214], ["N", 0.8498, 0.7013, 0.6581], ["Be", 0.1759, 0.0861, 0.6713], ["O", 0.9632, 0.1741, 0.6657], ["Be", 0.7999, 0.2757, 0.8998], ["N", 0.2156, 0.558, 0.7536], ["B", 0.1722, 0.4167, 0.7502], ["B", 0.8438, 0.1591, 0.6793], ["O", 0.3439, 0.7946, 0.7353], ["N", 0.5522, 0.2384, 0.7909], ["Be", 0.1216, 0.7388, 0.8852], ["O", 0.7366, 0.1264, 0.659], ["Be", 0.6812, 0.165, 0.7198], ["O", 0.988, 0.014, 0.8766], ["B", 0.5973, 0.4746, 0.8984], ["Be", 0.4566, 0.4904, 0.8604], ["Be", 0.8435, 0.8533, 0.6673], ["O", 0.2096, 0.9921, 0.7736], ["Be", 0.2576, 0.018, 0.8955], ["Be", 0.2056, 0.7824, 0.7222], ["O", 0.0322, 0.6964, 0.823], ["O", 0.0853, 0.3928, 0.6993], ["B", 0.7036, 0.6306, 0.7351], ["N", 0.4646, 0.3711, 0.9089], ["O", 0.9835, 0.9637, 0.9638], ["Be", 0.792, 0.0009, 0.7224], ["O", 0.6871, 0.4538, 0.6696], ["O", 0.4564, 0.981, 0.6547], ["Be", 0.4193, 0.1011, 0.9434], ["Be", 0.0211, 0.8081, 0.6712], ["Be", 0.1294, 0.6121, 0.7735], ["Be", 0.0476, 0.4956, 0.9221], ["O", 0.5452, 0.226, 0.8445], ["Be", 0.7057, 0.2472, 0.8501], ["Be", 0.3855, 0.4187, 0.671], ["Be", 0.9078, 0.9411, 0.8107], ["O", 0.4651, 0.8905, 0.881], ["O", 0.2744, 0.6537, 0.6539], ["O", 0.4992, 0.7227, 0.7825], ["Be", 0.3515, 0.6483, 0.9318], ["O", 0.0395, 0.3081, 0.7534], ["O", 0.7967, 0.328, 0.8174], ["O", 0.4558, 0.8213, 0.8344], ["O", 0.6443, 0.8042, 0.8688], ["B", 0.2687, 0.4822, 0.8947], ["B", 0.4755, 0.1835, 0.8176], ["Be", 0.9739, 0.2814, 0.7243], ["O", 0.1345, 0.6316, 0.6933], ["Be", 0.3105, 0.9594, 0.6702], ["Be", 0.392, 0.2197, 0.8545], ["O", 0.1472, 0.7983, 0.9591], ["O", 0.6646, 0.2921, 0.7053], ["O", 0.6986, 0.7943, 0.9606], ["O", 0.7947, 0.3656, 0.8755], ["B", 0.2868, 0.2889, 0.7619], ["N", 0.2739, 0.1605, 0.8814], ["Be", 0.116, 0.2881, 0.6795], ["N", 0.1595, 0.8033, 0.656], ["O", 0.1295, 0.2243, 0.8387], ["O", 0.219, 0.5565, 0.9121], ["Be", 0.8531, 0.8216, 0.9475]]}, "definitions": "The barrier for holes is the channel's valence edge less the insulator's, and that for electrons is the insulator's conduction edge less the channel's. By our own rule, the glass's valence edge passes over one filled level for every 20 anions, which in oxides usually puts it 0.2 to 0.7 eV under the highest, and with nitrogen can put it further. Its conduction edge passes over up to as many empty levels that are spread over fewer than ten atoms.", "run_times": ["r²SCAN and HSE06 on the channel's crystal (4 atoms): 11 s on 16 vCPUs (Intel Xeon).", "melt, quench and vibrations of the glass with PET-MAD, 6 runs (151 atoms): 2,880 to 4,145 s each on 4 vCPUs (AMD EPYC).", "r²SCAN relaxation of the glass in the DFT code, 6 runs (151 atoms): 141 to 444 s each on 16 vCPUs (Intel Xeon).", "levels of the glass in the DFT code, once with HSE06 and twice with dielectric-dependent PBE0, 6 runs (151 atoms): 191 to 449 s each on 16 vCPUs (Intel Xeon).", "melt and quench of the insulator on the channel with PET-MAD, 10 runs (334 atoms): 776 to 3,225 s each on 16 vCPUs (AMD EPYC, Intel Xeon).", "r²SCAN relaxation of the stack in the DFT code, 10 runs (424 atoms): 281 to 1,135 s each on 16 vCPUs (Intel Xeon)."]}